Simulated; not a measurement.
{"formula": "NaNdTiO4", "space_group": "P4/nmm", "property": "point defect", "of": {"defect": "Co on Ti's site"}, "method": {"name": "r²SCAN supercell at one k-point, searched from several starting structures in PBEsol, relaxed in VASP, given its energies by single points in our DFT code, corrected for its size, and set against HSE06's band edges", "program": "VASP 6.6.1 for the supercells' structures, with our DFT code for their energies, our DFT code for the band edges and the permittivity, and pydefect 0.10.1 for the correction", "known_error": "Twenty-nine levels of Ti to Cu, nearly all in tetrahedral semiconductors, were 0.2 eV from measured ones on average, but both in gaps of over 3.5 eV were 0.8 too high; formation energies were 0.5 eV off for Schottky and Frenkel pairs, nearly all in halides, and a like calculation of neutral oxygen vacancies was 0.8 eV off. All those tests but the oxygen vacancies' had VASP's energies for the supercells, and not our DFT code's. The cells weren't relaxed again in our DFT code, which would usually change the energies only slightly. A capture's relaxation and emission peak are more sensitive to that."}, "notes": ["Charges from +3 to −3 were calculated, in a supercell of 112 atoms whose images lie 10.5 Å apart. There, at one mean-value k-point, away from Γ, VASP relaxed 37 defect structures with PBEsol, and then, with r²SCAN, the best at each charge that the defect held. A relaxation stops, often at its first step in the second functional, once it is predicted to gain under 4 meV more in the first or 8 meV in the second, and that gain is counted. One that runs out of steps may have up to 50 meV left. The size correction (after Kumagai and Oba) uses a static permittivity of 11 to 29 by axis.", "Aligned by the mean electrostatic potential, HSE06's valence-band top lies 0.73 eV below r²SCAN's, and its conduction-band bottom 0.53 eV above r²SCAN's, whose gap is 3.03 eV with the supercell's settings. The 4f electrons of Nd are held in the core, so any band edge, level or trapping that they would bring is left out. Unless it is said below, a deep level stays put while those edges move, so its depth changes by that edge's shift.", "The remaining notes are on the crystal's structure and ground state.", "Nd is calculated as trivalent, with its 4f electrons held in the core, so their moment and levels are left out. Its PAW file is pslibrary's, regenerated with an added f projector that was set by agreement with VASP.", "The gap in r²SCAN is usually too narrow, but the 4f levels that are left out, above all Pr's and Tb's, can really lie inside a wide gap, and make the real one narrower still."], "caution": "Some of these results are doubtful; see the notes after them.", "values": {"host_band_gap_eV": 4.28, "stable_charges": [2, 1, 0, -1, -2], "further_charges_may_be_stable": true, "transition_levels": [{"charges": "+2/+1", "above_valence_band_eV": 0.21, "below_conduction_band_eV": 4.07}, {"charges": "+1/0", "above_valence_band_eV": 1.31, "below_conduction_band_eV": 2.97}, {"charges": "0/-1", "above_valence_band_eV": 1.93, "below_conduction_band_eV": 2.35}, {"charges": "-1/-2", "above_valence_band_eV": 3.72, "below_conduction_band_eV": 0.57}], "formation_energy_with_fermi_level_at_valence_band_top_eV": {"+2": -0.52, "+1": -0.31, "0": 1.0, "-1": 2.94, "-2": 6.65}, "formation_energy_with_fermi_level_in_mid_gap_eV": 0.79, "growth_for_these_energies": {"favours_the_defect": "most", "chemical_potentials_from_elements_at_0_K_eV": {"Co": -2.15, "Ti": -8.73}, "in_equilibrium_with": ["O₂ gas at 1000 K and 1 bar", "solid Nd₂O₃ from the Materials Project", "solid NaCoO₂ from the Materials Project"]}, "unpaired_electrons": {"+2": 1, "+1": 2, "0": null, "-1": 4, "-2": 3}, "capture_of_a_carrier": {"charge_before": 1, "captures": "electron", "zero_phonon_line_eV": 2.97, "relaxation_energy_eV": null, "mean_phonon_energy_meV": null, "huang_rhys_factor": null, "classical_barrier_to_nonradiative_capture_eV": null, "emission_peak_if_radiative_eV": null, "emission_width_at_300_K_eV": null}}, "structure": {"origin_choice": 2, "cell": {"a": 3.722, "c": 13.024}, "sites": [["Na", "2c", 0.25, 0.25, 0.0825], ["Nd", "2c", 0.25, 0.25, 0.3912], ["Ti", "2c", 0.25, 0.25, 0.773], ["O", "2c", 0.25, 0.25, 0.5704], ["O", "2c", 0.25, 0.25, 0.9071], ["O", "4f", 0.75, 0.25, 0.2645]], "relaxed_in": "r²SCAN", "starting_structure": "a calculated one from the Materials Project"}, "ground_state": {"method": "r²SCAN", "program": "our DFT code", "energy_above_hull_meV_per_atom": 0, "magnetic_order_without_4f_moments": "none"}, "notes_on_the_results": {"notes": ["The perfect crystal gains by a distortion that a defect or a carrier set off in another calculation, so it is probably unstable at 0 K, and these numbers are for the undistorted form.", "The formation energies and levels are from single points in our DFT code with r²SCAN, at the same k-point, on the structures that VASP relaxed: the perfect cell's and the defect's at charges of +3, +2, +1, 0, −1 and −2. The elements' energies are our DFT code's too, as the chemical potentials are. The structures, the spins, the orbitals that decide which states count and the relaxation that follows a capture are VASP's. So are r²SCAN's own gap and band edges above, and the energy by which the perfect crystal traps a carrier, which therefore compares only roughly with the energies here. Our DFT code holds the 4f electrons of Nd in the core too, with an f projector that was set by agreement with VASP.", "At a charge of −1, with four unpaired electrons and 76% of the atoms' spin on one Co, it has 5 O at 1.74 to 1.96 Å, where Ti had 5 O at 1.75 to 1.92 Å. At a charge of −2, with three unpaired electrons and 87% of the atoms' spin on one Co, it has 5 O at 1.89 to 1.99 Å, where Ti had 5 O at 1.75 to 1.92 Å. At a charge of 0, with one unpaired electron and 69% of the atoms' spin on one Co, it has 5 O at 1.76 to 1.87 Å, where Ti had 5 O at 1.75 to 1.92 Å, and lies 0.3 Å off the site. At a charge of +1, with two unpaired electrons and 67% of the atoms' spin on one Co, it has 5 O at 1.67 to 1.84 Å, where Ti had 5 O at 1.75 to 1.92 Å, and lies 0.3 Å off the site. At a charge of +2, with one unpaired electron and 69% of the atoms' spin on one Co, it has 6 O at 1.75 to 1.89 Å, where Ti had 5 O at 1.75 to 1.92 Å, and lies 0.6 Å off the site, and one O atom has moved 1.1 Å off its site, and two O have formed a bond of 1.46 Å.", "At a charge of +1 the defect can capture an electron from the conduction-band bottom, which frees 2.97 eV. The energy that the atoms then give to phonons is too sensitive to the small forces that were left on the initial structure, so it isn't given, and nor is what follows from it. Any error in HSE06's gap passes into these energies. Transitions within Co's own d or f shells weren't calculated.", "At a charge of −3 at least one starting structure didn't settle, or rearranged the whole cell, and is left out. Where Co has a partly filled d or f shell, its levels are less sure, since r²SCAN misplaces such a shell. The spin isn't settled, since with three unpaired electrons the charge of 0 lies only about 0.08 eV higher than with one. At a charge of +3 a state with four unpaired electrons lay lowest in PBEsol, but had some of its charge in a band. So the one that was kept, with no unpaired electrons, may be an excited state, and that charge more stable than it seems. That near the valence-band top, and at so high a charge, (+2/+1) may not lie in the gap at all, given the error of the correction for the cell's size.", "With the Fermi level at the valence-band top, the formation energy is 0.81 eV at a charge of +3. By these runs that charge is never stable, and in a larger cell the defect may not keep it.", "O₂ is taken as no richer than at 1000 K and 1 bar, and all else is at 0 K. With the Fermi level less than 0.31 eV above the valence-band top, or less than 1.35 eV below the conduction-band bottom, its energy is below zero, so it would form until it had pushed the Fermi level back.", "The level (+2/+1) lies inside r²SCAN's own valence band, and would leave the gap if it moved with that edge to HSE06's. By this method, the last hole at a charge of +2 is bound hardly more deeply, if at all, than one that traps itself in the perfect crystal, which gains 0.51 eV with its self-interaction avoided. So it may belong or pass to the host, and that charge may not be stable. Only the nearest neighbours are listed, so longer bonds may be left out. In such a compound of Ti, HSE06's gap may be too wide as well as too narrow, and the levels' depths err with it. The edges' error also passes into the formation energies of charged states, and of those with a shallow or localised carrier."]}, "run_times": {"this_property": ["Our DFT code, r²SCAN single point (14 atoms, 50 k-points): 7 s on 4 vCPUs (AMD EPYC).", "Our DFT code, HSE06 single point with band energies (14 atoms, 36 k-points, bands at 1 k-point): 48 s on 16 vCPUs (AMD EPYC).", "Our DFT code, r²SCAN single point with band energies (14 atoms, 128 k-points, bands at 4 k-points): 8 s on 4 vCPUs (AMD EPYC).", "Our DFT code, r²SCAN DFPT Γ-point phonons, permittivity and Born charges with their ground state (14 atoms, 50 k-points, 144-point k-mesh for the field's response in a reduced basis, 288-point k-mesh for the sum of the electric susceptibility): 3.0 min on 16 vCPUs (AMD EPYC).", "pydefect, finite-size charge corrections, 42 runs: 2 to 4 s each on 4 vCPUs (AMD EPYC), summing to 1.9 min.", "Our DFT code, r²SCAN single point, 7 runs (112 atoms, 1 k-point): from 14 s to 2.4 min (spin-polarised, charged cell) on 16 vCPUs (Intel Xeon), summing to 8.9 min.", "Its runs, timed or not, include those on the perfect crystal, and any on an element, but not those behind its hull of competing phases."]}}